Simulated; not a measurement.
{"formula": "K3VO3S", "space_group": "P2_1/m", "property": "point defect", "of": {"defect": "Ba on K's site", "site": ["K", "2e", 0.2551, 0.25, 0.4996]}, "method": {"name": "HSE06 supercell at one k-point, with the atoms held where r²SCAN left them after a search in PBEsol, and corrected for its size", "program": "VASP 6.6.1, with our DFT code for the band gap and the permittivities, and pydefect 0.10.1 for the correction"}, "notes": ["Charges from +1 to −1 were calculated, in a supercell of 64 atoms whose images lie 11.3 Å apart. There, at one mean-value k-point, away from Γ, VASP relaxed twelve defect structures with PBEsol, and then, with r²SCAN, the best at each charge that the defect held. A relaxation stops, often at its first step in the second functional, once it is predicted to gain under 4 meV more in the first or 8 meV in the second, and that gain is counted. One that runs out of steps may have up to 50 meV left. The size correction (after Kumagai and Oba) uses a static permittivity of 5.9 to 7.6 by axis. Of three sites it is on the one that is lowest at a charge of +1, by 0.15 and 0.19 eV in PBEsol. Its other charges were started only there, and on another site its levels may differ.", "Only the nearest neighbours are listed, so longer bonds may be left out.", "In such a compound of V, HSE06's gap may be too wide as well as too narrow, and the levels' depths err with it.", "The remaining notes are on the crystal's structure and ground state.", "In a chromate or an alkali metal's vanadate, the gap in r²SCAN can be too wide, as four were by 15 to 23% in our tests."], "caution": "Some of these results are doubtful; see the notes after them.", "structure": {"cell": {"a": 6.595, "b": 5.872, "c": 8.77, "beta": 103.12}, "sites": [["K", "2e", 0.1865, 0.25, 0.0313], ["K", "2e", 0.2551, 0.25, 0.4996], ["K", "2e", 0.7194, 0.25, 0.223], ["V", "2e", 0.8019, 0.25, 0.709], ["O", "2e", 0.6891, 0.25, 0.5157], ["O", "4f", 0.0485, 0.5161, 0.2425], ["S", "2e", 0.5556, 0.25, 0.8475]], "relaxed_in": "r²SCAN", "starting_structure": "a calculated one from the Materials Project"}, "values": {"host_band_gap_eV": 4.34, "stable_charges": [1, 0], "further_charges_may_be_stable": true, "transition_levels": [{"charges": "+1/0", "above_valence_band_eV": 3.52, "below_conduction_band_eV": 0.81}]}, "ground_state": {"method": "r²SCAN", "program": "our DFT code", "energy_above_hull_meV_per_atom": 0, "magnetic_order": "none"}, "notes_on_the_results": {"notes": ["VASP then ran HSE06 on two of the defect's structures and on the perfect cell, with the atoms held. Those are the states that were stable in r²SCAN or might become so, and the hybrid hasn't tested any other charge. The valence-band top is the perfect cell's highest level, moved by r²SCAN's step from its k-point to the true top, and the gap of 4.3 eV is HSE06's by our DFT code.", "As the Fermi level rises through the gap, the defect's charge goes from +1 to 0. (+1/0) lies 3.52 eV above the valence-band top and 0.81 eV below the conduction-band bottom. No negative state was found to be stable in the gap.", "Counting from the valence-band top, the study from r²SCAN's energies, in the same gap, has (+1/0) at 3.39 eV.", "At a charge of +1, it has 7 O at 2.75 to 3.23 Å, 1 S at 3.26 Å and 2 V at 3.45 Å, where K had 5 O at 2.83 to 2.97 Å, 1 S at 3.24 Å and 2 V at 3.43 Å. At a charge of 0, with one unpaired electron and 87% of the atoms' spin on one V, it has 7 O at 2.75 to 3.28 Å, 1 S at 3.29 Å and 2 V at 3.44 Å, where K had 5 O at 2.83 to 2.97 Å, 1 S at 3.24 Å and 2 V at 3.43 Å.", "At a charge of 0, HSE06 leaves a force of 2.7 eV/Å, net of any in the perfect cell, on an atom, so that state might gain up to some tenths of an eV by relaxing.", "At a charge of −1 the extra electrons spread widely from each of the search's usual starting structures that settled in PBEsol, whose conduction band lies too low. A DX centre isn't ruled out."], "on_the_method": {"known_error": "Twenty donors' levels were 0.13 eV from measured ones on average, but the eight deeper than 0.1 eV were 0.3 off and the worst 1.2."}}, "run_times": {"this_property": ["Our DFT code, r²SCAN single point (16 atoms, 36 k-points): 10 s on 4 vCPUs (Intel Xeon).", "Our DFT code, HSE06 single point with band energies (16 atoms, 18 k-points, bands at 3 k-points): 74 s on 16 vCPUs (AMD EPYC).", "Our DFT code, r²SCAN single point with band energies (16 atoms, 75 k-points, bands at 4 k-points): 15 s on 4 vCPUs (Intel Xeon).", "Our DFT code, r²SCAN DFPT Γ-point phonons, permittivity and Born charges with their ground state (16 atoms, 36 k-points, further k-points of its own for the field's response): 24 s on 16 vCPUs (AMD EPYC).", "pydefect, finite-size charge corrections, 13 runs: 2 s each on 4 vCPUs, summing to 26 s.", "Its runs, timed or not, include those on the perfect crystal, and the semilocal search for the defect's structures."]}}